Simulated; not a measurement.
{"step": "HCO* → CO* + H*", "face": "Ti₅Si₃(0001)", "about": "Part of a network of reactions for the thermal atomic layer deposition of Ti5Si3 on itself. The slab was cut from the crystal at rev-vdW-DF2's lattice (a = 7.444, c = 5.105 Å), and is 7.7 Å thick, with its lowest 53% of atoms held and Si and Ti outermost. In rev-vdW-DF2 it had the lowest surface energy of 13 endings of 3 low-index faces that aren't polar, each in its smallest cell, at chemical potentials midway between those of the film's equilibria with its two neighbouring solids. It's a magnet in rev-vdW-DF2, with up to 0.3 μB on an atom, and the learned potentials that proposed its structures take no spin. In rev-vdW-DF2's tests of this slab with Cl, CO and an adatom, a finer k-mesh than the energies' moved an energy of adsorption by up to 0.005 eV (0.2%), and more held layers by 0.08 eV (3.8%), where the percentages are of those energies' mean size. The moments lie in the slab's held underside, and the calculated crystal has none. They vary by a few μB a cell with the method and the k-mesh, at little cost in energy. r²SCAN+rVV10 would make the clean slab a stronger magnet, and 10 meV an atom lower than without spin, but that state isn't used.", "method": "Plane-wave PAW DFT in our DFT code. rev-vdW-DF2 made the structures and vibrations, from starts that learned potentials proposed, and r²SCAN+rVV10, optB88-vdW and RPBE are single points on those structures. optB88-vdW is close kin to rev-vdW-DF2, so their agreement shows little, and RPBE has no dispersion, so it binds large fragments too weakly. A star marks what is adsorbed. Each fragment is alone in its cell on a clean face, where a film that grows is crowded and rough. Energies are electronic, with no zero-point energy unless they say so. The slab is Ti54Si36, with its lowest 48 atoms held, in a cell of 1.44 nm² by 22.5 Å, with a dipole correction. Its k-mesh is 2×2 shifted for structures and 3×3 shifted for energies, which are extrapolated from a Gaussian smearing of 0.2 eV. Each energy had a search for lower electronic states. rev-vdW-DF2's also tested for a magnet, and the other methods have spin only where it found one. Wavenumbers are with the slab held still, so by the reduced mass the stretch of a bond to one of its atoms is too low, by up to about half where that atom is much the lighter. Reactants and products are each at their lowest found, and apart, from runs that aren't among those timed here. Atoms count as bonded within 1.22 times the sum of their covalent radii plus 0.1 Å, and hollows of different stacking aren't told apart.", "search": "The learned potential PET-MAD began 18 scans and 40 guesses with the bonds half made, and refined the lowest, which it also tried at 24 other places. Another learned potential climbed from 32 copies of the lowest tops. DFT tried 4 of the lowest paths, and a lower one may exist. Moves between sites and conformers are taken to be faster than the step. One calculator jumped between all these structures, which is the likely cause of any warning on its trajectory's energy.", "known_errors": ["Against 15 barriers of small molecules on Ru, Rh, Ir and NiAl, derived from measurements (three are those of functionals that match molecular beams, one of them RPBE), the mean absolute error was 0.41 eV (46% of the mean size) in rev-vdW-DF2, 0.50 (55%) in r²SCAN+rVV10, 0.35 (39%) in optB88-vdW and 0.16 (18%) in RPBE. On average rev-vdW-DF2 put the 7 from the gas 0.56 eV (77%) too low, the 5 splittings on the surface 0.29 eV (31%) too low and the 3 recombinations 0.28 eV (22%) too high. In rev-vdW-DF2, 29 differences between them of over 0.2 eV (0.87 on average) were 58% off, and 86% had the right sign. So rev-vdW-DF2 missed our pass mark (0.2 eV and 25%, with differences under 50% off and 85% right in sign). RPBE met it. Trends between faces are barely tested. No measured case had a halogen, a precursor or a large ligand, or was on Mo or a silicide.", "A random 162 steps were searched again on PET-MAD alone, about three times as hard and from another seed. In rev-vdW-DF2 its top was over 0.1 eV lower (about 14% of a typical barrier) in 24, and that much higher in 11. Only 10 of the lower ones were converged saddles that lead to the products, and those were at most 0.5 eV lower.", "As a test of the program alone, VASP made r²SCAN+rVV10 single points on the same structures for 1099 steps of smaller fragments without spin. Its barriers differed from our DFT code's by a mean 0.004 eV (0.6% of their mean size), and by at most 0.03."], "outcome": "The top is a saddle that was converged on DFT's forces, with a negative curvature along its mode. DFT relaxations from its two sides gave the structures before and after it. Those could stop at 0.05 eV/Å, so either may be a shelf and no true minimum.", "top_above_the_reactants_eV": {"rev-vdW-DF2": 1.1, "r²SCAN+rVV10": 1.14, "optB88-vdW": 1.12, "RPBE": 0.88, "range": "0.26 eV, 25% of their mean size (0.04 eV without RPBE)"}, "reaction_energy_eV": {"rev-vdW-DF2": -0.54, "r²SCAN+rVV10": -0.57, "optB88-vdW": -0.53, "RPBE": -0.58, "range": "0.05 eV, 9% of their mean size (0.04 eV without RPBE)", "signs": "agree"}, "rates": {"about": "By transition-state theory, at kT/h over the highest in free energy of the top and the two sides, with no tunnelling, diffusion or count of equivalent paths. Where two fragments meet, a constant is per site, and is to be multiplied by both coverages. The adsorbate's atoms vibrate harmonically on a rigid slab, with imaginary modes and those under 50 cm⁻¹ raised to that, which understates the entropy of what is loosely bound.", "°C": [200, 300, 400], "forward": {"rev-vdW-DF2_zero_point_change_to_the_top_eV": -0.14, "rev-vdW-DF2_prefactor_over_the_top_at_300_°C_per_s": "1.7e+13", "log10_rate_constant_per_s": {"rev-vdW-DF2": [2.9, 4.7, 6.1], "r²SCAN+rVV10": [2.5, 4.4, 5.8], "optB88-vdW": [2.6, 4.5, 5.9], "RPBE": [5.2, 6.7, 7.7], "range": [2.7, 2.3, 1.9], "range_without_RPBE": [0.4, 0.3, 0.3]}}, "backward": {"rev-vdW-DF2_zero_point_change_to_the_top_eV": -0.04, "rev-vdW-DF2_prefactor_over_the_top_at_300_°C_per_s": "1.3e+13", "log10_rate_constant_per_s": {"rev-vdW-DF2": [-4.0, -1.0, 1.2], "r²SCAN+rVV10": [-4.7, -1.6, 0.7], "optB88-vdW": [-4.1, -1.1, 1.1], "RPBE": [-2.1, 0.7, 2.6], "range": [2.6, 2.3, 1.9], "range_without_RPBE": [0.7, 0.6, 0.5]}}}, "in_rev-vdW-DF2": {"apart": {"HCO*": "C to 1 Si and 2 Ti; O to 3 Ti", "CO*": "C to 3 Ti; O to 2 Ti", "H*": "H to 3 Ti"}, "along_the_path": {"before": {"eV_against_the_top_on_the_structures_mesh": -0.72, "parting_C1–H2_Å": 1.13, "bonded": "C to 3 Ti; O to 2 Ti"}, "top": {"eV_against_the_top_on_the_structures_mesh": 0.0, "parting_C1–H2_Å": 1.42, "bonded": "C to 2 Ti; H to 2 Ti; O to 1 Ti"}, "after": {"eV_against_the_top_on_the_structures_mesh": -0.27, "parting_C1–H2_Å": 2.31, "bonded": "C to 1 Si and 2 Ti; H to 1 Si and 2 Ti; O to 1 Ti"}}, "at_the_top": {"bonds_to_the_slab_Å": {"C1–Ti(s)": [1.96, 2.15], "H2–Ti(s)": [1.81, 2.13], "O3–Ti(s)": [2.03]}, "own_bonds_Å": {"C1–O3": 1.27}, "bader_charge_e": -1.29, "bader_charges_e": {"C1": 0.05, "H2": -0.22, "O3": -1.12}, "work_function_eV": {"clean": 4.54, "with_it": 4.74}, "d_band_centre_of_the_bonded_atoms_when_clean_eV": 0.95, "moment_of_the_cell_μB": {"clean": 2.07, "with_it": 0.62}, "largest_move_of_a_slab_atom_Å": 0.22, "wavenumbers_cm-1": "335i 112 304 393 470 510 658 1387 1534", "structure_Å": "C1 0.00 0.00 1.24; H2 -1.40 0.07 1.07; O3 0.52 0.94 1.92; Ti(s) -0.80 -1.17 -0.11; Ti(s) 0.84 1.55 0.01; Ti(s) -2.36 1.45 -0.25"}}, "doubts": ["Some of these results are doubtful; see the notes after them."], "notes_on_the_results": {"doubts": ["HCO* has no spin in r²SCAN+rVV10, which would make the slab a stronger magnet. Its energy includes rev-vdW-DF2's change with spin less the clean slab's, of -0.01 eV.", "HCO* had the program's warning on its electronic state: unconfirmed state.", "CO* has no spin in r²SCAN+rVV10, which would make the slab a stronger magnet. Its energy includes rev-vdW-DF2's change with spin less the clean slab's, of -0.01 eV.", "CO* had the program's warning on its electronic state: unconfirmed state.", "H* has no spin in r²SCAN+rVV10, which would make the slab a stronger magnet. Its energy includes rev-vdW-DF2's change with spin less the clean slab's, of -0.03 eV.", "H* had the program's warning on its electronic state: changed order, unconfirmed state.", "The top has no spin in r²SCAN+rVV10, which would make the slab a stronger magnet. Its energy includes rev-vdW-DF2's change with spin less the clean slab's, of -0.02 eV.", "The top had the program's warning on its electronic state: unconfirmed state."]}, "run_times": ["a search for a fragment's poses with the learned potential PET-MAD (93 atoms): 292 s on 16 vCPUs (Intel Xeon).", "a search for a step's saddles with the learned potential PET-MAD (93 atoms): 1,021 s on 16 vCPUs (Intel Xeon).", "rev-vdW-DF2 search for a saddle and its ends in our DFT code, with the learned potential PET-MAD choosing the steps, 2 runs (93 atoms): 2,487 to 2,513 s each on 16 vCPUs (AMD EPYC, Intel Xeon).", "rev-vdW-DF2 relaxation of a slab in our DFT code (90 atoms): 360 s on 16 vCPUs (AMD EPYC).", "rev-vdW-DF2 single point on a slab in our DFT code, with a search for lower electronic states, 5 runs (90 to 93 atoms): 114 to 2,087 s each on 16 vCPUs (AMD EPYC, Intel Xeon).", "r²SCAN+rVV10 single point on a slab in our DFT code, with a search for lower electronic states, 2 runs (90 to 93 atoms): 187 to 464 s each on 16 vCPUs (AMD EPYC).", "optB88-vdW single point on a slab in our DFT code, with a search for lower electronic states, 2 runs (90 to 93 atoms): 1,603 to 4,779 s each on 16 vCPUs (Intel Xeon).", "RPBE single point on a slab in our DFT code, with a search for lower electronic states, 2 runs (90 to 93 atoms): 799 to 1,264 s each on 16 vCPUs (AMD EPYC).", "searches for saddles and their ends with a learned potential, and not DFT (93 atoms): 12 s on one shared H100.", "rev-vdW-DF2 force constants of an adsorbate by finite differences in our DFT code (93 atoms): 697 s on 16 vCPUs (AMD EPYC)."]}